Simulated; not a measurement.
{"material": "amorphous Ti₀.₇Ta₀.₃O₁.₅₆N₀.₃₉ on GaN", "family": "amorphous insulators on GaN and silicon carbide", "design": {"channel": "GaN", "host": "Ti", "guest": "Ta", "share": 0.3, "nitrogen": 0.2}, "what": "one periodic stack of partly crystallised Ti₀.₇Ta₀.₃O₁.₅₆N₀.₃₉ and GaN(0001), with two interfaces", "formula": "Ga120Ta11Ti26H18N135O66", "method": "Quenched from the melt with the learned potential PET-MAD, and partly relaxed in r²SCAN with the channel's inner planes held. The barriers use this stack's line-up, HSE06 edges for the channel, and dielectric-dependent PBE0 edges for the vibrating glass. The channel is two mirrored halves, whose backs are capped with hydrogen and face each other across a gap.", "check_against_measurements": {"summary": "Barriers for holes were compared with 18 photoemission values from three groups, mostly of simple oxides on GaN. A change of insulator within one group's values was 0.63 eV off, against 1.03 eV for predicting no change, but among the metal oxides alone it was hardly better than predicting no change. Barriers for electrons failed the same check (1.6 eV off, no better than no change), and oxynitrides, the interface's own dipole and the other properties are unchecked.", "properties": {"barrier for holes": {"bar": "missed, with an error in a change of 0.63 eV, where 0.5 was allowed and predicting no change gives 1.03", "least_change_taken_as_resolved": "0.65 eV"}}, "failed": {"barrier for electrons": "an error in a change of 1.63 eV, against a bar of 0.50 and 1.60 for predicting no change"}}, "known_limit": "Against 12 measured cases on GaN and SiC, ten of this method's conduction edges were within about 0.8 eV, as often high as low. MgO's was about 3 eV too low, and that of an oxide of Al and Ti 1.5 eV too high. So a change in the barrier for electrons between insulators was no better than predicting none.", "caveats": ["By our own rule, a cell is partly crystallised if its cations' strongest Bragg peak is over half a perfect crystal's. Glassy ones have 0.15 to 0.4 of it, and some lie between.", "The hybrid's gaps of these glasses can miss those of real films by about 2 eV either way. Silica's is 9.9 eV against a measured 8.9 (Afanas'ev and Stesmans, 2000), and MgO's barriers on GaN are 2.3 eV for holes and 0.1 for electrons, against a measured 1.2 and 2.8 (Supardan and colleagues, 2019)."], "against_photoemission": "This very pair wasn't compared. In the check's TiO₂ on GaN, the insulator's conduction edge over the channel's valence edge is 0.53 eV above one group's measured value, and the barrier for holes is 0.34 eV above one group's measured value. Nitrogen moves the valence edge, and this design may miss by another amount.", "quench_ps": 13.8, "partly_crystallised": true, "strongest_bragg_peak_of_the_cations": 0.567, "barriers_ev": {"electrons": 0.411, "holes": 0.197}, "r2scan_gap_at_one_k_point_ev": 2.1, "largest_force_left_ev_angstrom": 0.107, "structure_from_learned_potential": {"lattice_angstrom": [[9.567, 5.524, 0.0], [-9.567, 5.524, 0.0], [0.0, 0.0, 45.811]], "sites_fractional": [["Ga", 0.003, 0.5087, 0.6126], ["Ga", 0.1667, 0.8395, 0.6118], ["Ga", 0.9983, 0.0056, 0.6132], ["Ga", 0.1697, 0.3451, 0.613], ["Ga", 0.335, 0.6724, 0.6117], ["Ga", 0.3392, 0.1729, 0.6139], ["Ga", 0.4995, 0.5061, 0.6112], ["Ga", 0.666, 0.8371, 0.6103], ["Ga", 0.5029, 0.0046, 0.6091], ["Ga", 0.6689, 0.3394, 0.6128], ["Ga", 0.8354, 0.6741, 0.6125], ["Ga", 0.8375, 0.1773, 0.6115], ["N", 0.1674, 0.6733, 0.5983], ["N", 0.3329, 0.005, 0.5981], ["N", 0.1696, 0.1738, 0.6013], ["N", 0.3339, 0.5062, 0.5972], ["N", 0.5008, 0.8367, 0.5969], ["N", 0.5027, 0.3394, 0.5988], ["N", 0.6692, 0.6706, 0.5978], ["N", 0.8331, 0.0077, 0.5984], ["N", 0.6693, 0.1736, 0.5979], ["N", 0.835, 0.5061, 0.5991], ["N", 0.0026, 0.8418, 0.5983], ["N", 0.0038, 0.3427, 0.5978], ["Ga", 0.1666, 0.6672, 0.5557], ["Ga", 0.3325, 0.0006, 0.5556], ["Ga", 0.1673, 0.1678, 0.5569], ["Ga", 0.3331, 0.5005, 0.5553], ["Ga", 0.4999, 0.8331, 0.5549], ["Ga", 0.5004, 0.3339, 0.556], ["Ga", 0.6671, 0.6667, 0.5555], ["Ga", 0.8335, 0.0012, 0.5557], ["Ga", 0.6676, 0.1681, 0.5554], ["Ga", 0.8336, 0.5007, 0.5561], ["Ga", 0.0004, 0.8344, 0.5558], ["Ga", 0.001, 0.335, 0.5556], ["N", 0.0, 0.5, 0.5418], ["N", 0.1667, 0.8333, 0.5418], ["N", 0.0, 0.0, 0.5418], ["N", 0.1667, 0.3333, 0.5418], ["N", 0.3333, 0.6667, 0.5418], ["N", 0.3333, 0.1667, 0.5418], ["N", 0.5, 0.5, 0.5418], ["N", 0.6667, 0.8333, 0.5418], ["N", 0.5, 0.0, 0.5418], ["N", 0.6667, 0.3333, 0.5418], ["N", 0.8333, 0.6667, 0.5418], ["N", 0.8333, 0.1667, 0.5418], ["Ga", 0.0, 0.5, 0.4991], ["Ga", 0.1667, 0.8333, 0.4991], ["Ga", 0.0, 0.0, 0.4991], ["Ga", 0.1667, 0.3333, 0.4991], ["Ga", 0.3333, 0.6667, 0.4991], ["Ga", 0.3333, 0.1667, 0.4991], ["Ga", 0.5, 0.5, 0.4991], ["Ga", 0.6667, 0.8333, 0.4991], ["Ga", 0.5, 0.0, 0.4991], ["Ga", 0.6667, 0.3333, 0.4991], ["Ga", 0.8333, 0.6667, 0.4991], ["Ga", 0.8333, 0.1667, 0.4991], ["N", 0.1667, 0.6667, 0.4851], ["N", 0.3333, 1.0, 0.4851], ["N", 0.1667, 0.1667, 0.4851], ["N", 0.3333, 0.5, 0.4851], ["N", 0.5, 0.8333, 0.4851], ["N", 0.5, 0.3333, 0.4851], ["N", 0.6667, 0.6667, 0.4851], ["N", 0.8333, 1.0, 0.4851], ["N", 0.6667, 0.1667, 0.4851], ["N", 0.8333, 0.5, 0.4851], ["N", 0.0, 0.8333, 0.4851], ["N", 1.0, 0.3333, 0.4851], ["Ga", 0.1667, 0.6667, 0.4424], ["Ga", 0.3333, 1.0, 0.4424], ["Ga", 0.1667, 0.1667, 0.4424], ["Ga", 0.3333, 0.5, 0.4424], ["Ga", 0.5, 0.8333, 0.4424], ["Ga", 0.5, 0.3333, 0.4424], ["Ga", 0.6667, 0.6667, 0.4424], ["Ga", 0.8333, 1.0, 0.4424], ["Ga", 0.6667, 0.1667, 0.4424], ["Ga", 0.8333, 0.5, 0.4424], ["Ga", 0.0, 0.8333, 0.4424], ["Ga", 1.0, 0.3333, 0.4424], ["N", 0.0, 0.5, 0.4284], ["N", 0.1667, 0.8333, 0.4284], ["N", 0.0, 0.0, 0.4284], ["N", 0.1667, 0.3333, 0.4284], ["N", 0.3333, 0.6667, 0.4284], ["N", 0.3333, 0.1667, 0.4284], ["N", 0.5, 0.5, 0.4284], ["N", 0.6667, 0.8333, 0.4284], ["N", 0.5, 0.0, 0.4284], ["N", 0.6667, 0.3333, 0.4284], ["N", 0.8333, 0.6667, 0.4284], ["N", 0.8333, 0.1667, 0.4284], ["Ga", 0.0, 0.5, 0.3857], ["Ga", 0.1667, 0.8333, 0.3857], ["Ga", 0.0, 0.0, 0.3857], ["Ga", 0.1667, 0.3333, 0.3857], ["Ga", 0.3333, 0.6667, 0.3857], ["Ga", 0.3333, 0.1667, 0.3857], ["Ga", 0.5, 0.5, 0.3857], ["Ga", 0.6667, 0.8333, 0.3857], ["Ga", 0.5, 0.0, 0.3857], ["Ga", 0.6667, 0.3333, 0.3857], ["Ga", 0.8333, 0.6667, 0.3857], ["Ga", 0.8333, 0.1667, 0.3857], ["N", 0.1667, 0.6667, 0.3717], ["N", 0.3333, 1.0, 0.3717], ["N", 0.1667, 0.1667, 0.3717], ["N", 0.3333, 0.5, 0.3717], ["N", 0.5, 0.8333, 0.3717], ["N", 0.5, 0.3333, 0.3717], ["N", 0.6667, 0.6667, 0.3717], ["N", 0.8333, 1.0, 0.3717], ["N", 0.6667, 0.1667, 0.3717], ["N", 0.8333, 0.5, 0.3717], ["N", 0.0, 0.8333, 0.3717], ["N", 1.0, 0.3333, 0.3717], ["H", 0.3333, 1.0, 0.3495], ["H", 0.1667, 0.1667, 0.3495], ["H", 0.3333, 0.5, 0.3495], ["H", 0.5, 0.8333, 0.3495], ["H", 0.6667, 0.6667, 0.3495], ["H", 0.6667, 0.1667, 0.3495], ["H", 0.8333, 0.5, 0.3495], ["H", 0.0, 0.8333, 0.3495], ["H", 1.0, 0.3333, 0.3495], ["Ga", 0.004, 0.5014, 0.9989], ["Ga", 0.1646, 0.8298, 0.9984], ["Ga", 0.9987, 0.9982, 0.0018], ["Ga", 0.166, 0.3312, 0.9996], ["Ga", 0.3338, 0.6642, 0.0019], ["Ga", 0.3377, 0.166, 0.0002], ["Ga", 0.4995, 0.4972, 0.9992], ["Ga", 0.6666, 0.8301, 0.0009], ["Ga", 0.5027, 0.0018, 0.0001], ["Ga", 0.6704, 0.3349, 0.0011], ["Ga", 0.8351, 0.6647, 0.9991], ["Ga", 0.8351, 0.1679, 0.0001], ["N", 0.1677, 0.6675, 0.0141], ["N", 0.3315, 0.9963, 0.013], ["N", 0.169, 0.1651, 0.0136], ["N", 0.3335, 0.4963, 0.0144], ["N", 0.5006, 0.8337, 0.0134], ["N", 0.5021, 0.3329, 0.0143], ["N", 0.6662, 0.6615, 0.0138], ["N", 0.8314, 0.0003, 0.0145], ["N", 0.669, 0.1661, 0.0146], ["N", 0.8381, 0.5019, 0.014], ["N", 0.0009, 0.8324, 0.0139], ["N", 0.0018, 0.3338, 0.0141], ["Ga", 0.1662, 0.6668, 0.0565], ["Ga", 0.3325, 0.999, 0.0562], ["Ga", 0.1674, 0.1669, 0.0565], ["Ga", 0.3335, 0.499, 0.0567], ["Ga", 0.5003, 0.8338, 0.0566], ["Ga", 0.5005, 0.3337, 0.0567], ["Ga", 0.6667, 0.6652, 0.0564], ["Ga", 0.8329, 0.0004, 0.0569], ["Ga", 0.6674, 0.1666, 0.0568], ["Ga", 0.8345, 0.5007, 0.0565], ["Ga", 0.0003, 0.8327, 0.0565], ["Ga", 0.0004, 0.3337, 0.0565], ["N", 0.0, 0.5, 0.0707], ["N", 0.1667, 0.8333, 0.0707], ["N", 0.0, 0.0, 0.0707], ["N", 0.1667, 0.3333, 0.0707], ["N", 0.3333, 0.6667, 0.0707], ["N", 0.3333, 0.1667, 0.0707], ["N", 0.5, 0.5, 0.0707], ["N", 0.6667, 0.8333, 0.0707], ["N", 0.5, 0.0, 0.0707], ["N", 0.6667, 0.3333, 0.0707], ["N", 0.8333, 0.6667, 0.0707], ["N", 0.8333, 0.1667, 0.0707], ["Ga", 0.0, 0.5, 0.1134], ["Ga", 0.1667, 0.8333, 0.1134], ["Ga", 0.0, 0.0, 0.1134], ["Ga", 0.1667, 0.3333, 0.1134], ["Ga", 0.3333, 0.6667, 0.1134], ["Ga", 0.3333, 0.1667, 0.1134], ["Ga", 0.5, 0.5, 0.1134], ["Ga", 0.6667, 0.8333, 0.1134], ["Ga", 0.5, 0.0, 0.1134], ["Ga", 0.6667, 0.3333, 0.1134], ["Ga", 0.8333, 0.6667, 0.1134], ["Ga", 0.8333, 0.1667, 0.1134], ["N", 0.1667, 0.6667, 0.1274], ["N", 0.3333, 1.0, 0.1274], ["N", 0.1667, 0.1667, 0.1274], ["N", 0.3333, 0.5, 0.1274], ["N", 0.5, 0.8333, 0.1274], ["N", 0.5, 0.3333, 0.1274], ["N", 0.6667, 0.6667, 0.1274], ["N", 0.8333, 1.0, 0.1274], ["N", 0.6667, 0.1667, 0.1274], ["N", 0.8333, 0.5, 0.1274], ["N", 0.0, 0.8333, 0.1274], ["N", 1.0, 0.3333, 0.1274], ["Ga", 0.1667, 0.6667, 0.1701], ["Ga", 0.3333, 1.0, 0.1701], ["Ga", 0.1667, 0.1667, 0.1701], ["Ga", 0.3333, 0.5, 0.1701], ["Ga", 0.5, 0.8333, 0.1701], ["Ga", 0.5, 0.3333, 0.1701], ["Ga", 0.6667, 0.6667, 0.1701], ["Ga", 0.8333, 1.0, 0.1701], ["Ga", 0.6667, 0.1667, 0.1701], ["Ga", 0.8333, 0.5, 0.1701], ["Ga", 0.0, 0.8333, 0.1701], ["Ga", 1.0, 0.3333, 0.1701], ["N", 0.0, 0.5, 0.1841], ["N", 0.1667, 0.8333, 0.1841], ["N", 0.0, 0.0, 0.1841], ["N", 0.1667, 0.3333, 0.1841], ["N", 0.3333, 0.6667, 0.1841], ["N", 0.3333, 0.1667, 0.1841], ["N", 0.5, 0.5, 0.1841], ["N", 0.6667, 0.8333, 0.1841], ["N", 0.5, 0.0, 0.1841], ["N", 0.6667, 0.3333, 0.1841], ["N", 0.8333, 0.6667, 0.1841], ["N", 0.8333, 0.1667, 0.1841], ["Ga", 0.0, 0.5, 0.2268], ["Ga", 0.1667, 0.8333, 0.2268], ["Ga", 0.0, 0.0, 0.2268], ["Ga", 0.1667, 0.3333, 0.2268], ["Ga", 0.3333, 0.6667, 0.2268], ["Ga", 0.3333, 0.1667, 0.2268], ["Ga", 0.5, 0.5, 0.2268], ["Ga", 0.6667, 0.8333, 0.2268], ["Ga", 0.5, 0.0, 0.2268], ["Ga", 0.6667, 0.3333, 0.2268], ["Ga", 0.8333, 0.6667, 0.2268], ["Ga", 0.8333, 0.1667, 0.2268], ["N", 0.1667, 0.6667, 0.2407], ["N", 0.3333, 1.0, 0.2407], ["N", 0.1667, 0.1667, 0.2407], ["N", 0.3333, 0.5, 0.2407], ["N", 0.5, 0.8333, 0.2407], ["N", 0.5, 0.3333, 0.2407], ["N", 0.6667, 0.6667, 0.2407], ["N", 0.8333, 1.0, 0.2407], ["N", 0.6667, 0.1667, 0.2407], ["N", 0.8333, 0.5, 0.2407], ["N", 0.0, 0.8333, 0.2407], ["N", 1.0, 0.3333, 0.2407], ["H", 0.3333, 1.0, 0.263], ["H", 0.1667, 0.1667, 0.263], ["H", 0.3333, 0.5, 0.263], ["H", 0.5, 0.8333, 0.263], ["H", 0.6667, 0.6667, 0.263], ["H", 0.6667, 0.1667, 0.263], ["H", 0.8333, 0.5, 0.263], ["H", 0.0, 0.8333, 0.263], ["H", 1.0, 0.3333, 0.263], ["O", 0.983, 0.2489, 0.9041], ["O", 0.7349, 0.7376, 0.8476], ["O", 0.9505, 0.9873, 0.6522], ["Ti", 0.3279, 0.7208, 0.7314], ["Ta", 0.9119, 0.1729, 0.8667], ["Ti", 0.7773, 0.3747, 0.8804], ["O", 0.4745, 0.5206, 0.6503], ["O", 0.638, 0.311, 0.7935], ["Ti", 0.5163, 0.204, 0.6783], ["O", 0.4944, 0.9991, 0.6491], ["N", 0.6981, 0.5878, 0.75], ["O", 0.3495, 0.8472, 0.7588], ["Ta", 0.2421, 0.2266, 0.7625], ["Ta", 0.6559, 0.9183, 0.7786], ["N", 0.9805, 0.0017, 0.8648], ["O", 0.4823, 0.8274, 0.6998], ["N", 0.339, 0.1157, 0.7682], ["Ti", 0.9619, 0.8871, 0.7465], ["O", 0.314, 0.469, 0.9144], ["N", 0.0154, 0.5007, 0.9568], ["O", 0.8754, 0.3185, 0.857], ["O", 0.2464, 0.0867, 0.8651], ["O", 0.7697, 0.9799, 0.6986], ["N", 0.8664, 0.7097, 0.6532], ["Ti", 0.9867, 0.7043, 0.6768], ["O", 0.2064, 0.7232, 0.7023], ["O", 0.4261, 0.0426, 0.9056], ["Ta", 0.3195, 0.3181, 0.9372], ["Ta", 0.8562, 0.3533, 0.6776], ["Ta", 0.3446, 0.8581, 0.6723], ["O", 0.8275, 0.2965, 0.7498], ["O", 0.1695, 0.3968, 0.6517], ["O", 0.2197, 0.7637, 0.8071], ["Ti", 0.0387, 0.7005, 0.9287], ["N", 0.1578, 0.3116, 0.9574], ["O", 0.8596, 0.1922, 0.9583], ["Ti", 0.983, 0.143, 0.9381], ["Ti", 0.3212, 0.7006, 0.7928], ["Ti", 0.1824, 0.5214, 0.6768], ["N", 0.3352, 0.6934, 0.6529], ["O", 0.5084, 0.0357, 0.9603], ["O", 0.964, 0.9915, 0.962], ["Ti", 0.2456, 0.9289, 0.7846], ["O", 0.6966, 0.2431, 0.9105], ["Ta", 0.8124, 0.8554, 0.677], ["N", 0.4189, 0.0425, 0.8143], ["O", 0.4512, 0.294, 0.9062], ["O", 0.3301, 0.5595, 0.7013], ["O", 0.8542, 0.6853, 0.9587], ["O", 0.1885, 0.6568, 0.9133], ["N", 0.9811, 0.397, 0.7938], ["O", 0.3678, 0.1869, 0.959], ["O", 0.8654, 0.2365, 0.6504], ["Ti", 0.6271, 0.0155, 0.7077], ["O", 0.1548, 0.1361, 0.9179], ["O", 0.7158, 0.4818, 0.8624], ["O", 0.5019, 0.7182, 0.761], ["Ti", 0.4907, 0.6335, 0.9076], ["O", 0.6995, 0.2054, 0.6974], ["N", 0.2474, 0.2433, 0.8043], ["O", 0.8079, 0.8943, 0.7701], ["O", 0.0821, 0.0664, 0.7421], ["O", 0.8603, 0.98, 0.9144], ["Ti", 0.1839, 0.5197, 0.9396], ["O", 0.5088, 0.8339, 0.8098], ["Ti", 0.7861, 0.2783, 0.7876], ["Ti", 0.1351, 0.0935, 0.8334], ["Ti", 0.491, 0.6517, 0.6743], ["Ta", 0.6828, 0.5303, 0.7114], ["O", 0.4624, 0.7762, 0.909], ["O", 0.6827, 0.7202, 0.9072], ["O", 0.4663, 0.3181, 0.8425], ["O", 0.441, 0.0298, 0.6993], ["O", 0.0163, 0.4064, 0.7025], ["Ti", 0.0885, 0.9775, 0.8947], ["Ti", 0.8348, 0.3486, 0.9407], ["O", 0.6324, 0.0062, 0.7462], ["O", 0.4053, 0.8704, 0.8596], ["O", 0.318, 0.6346, 0.9621], ["O", 0.1214, 0.9611, 0.8108], ["Ti", 0.4515, 0.2165, 0.8023], ["O", 0.1711, 0.8361, 0.6543], ["N", 0.11, 0.3045, 0.7632], ["O", 0.039, 0.2174, 0.8344], ["O", 0.5918, 0.1764, 0.859], ["O", 0.9553, 0.809, 0.9127], ["O", 0.1646, 0.8457, 0.8949], ["O", 0.6819, 0.3362, 0.6537], ["O", 0.892, 0.4962, 0.9082], ["Ti", 0.4374, 0.1978, 0.8729], ["O", 0.94, 0.8215, 0.7054], ["O", 0.4654, 0.4653, 0.9589], ["N", 0.6826, 0.3281, 0.9603], ["O", 0.6726, 0.8054, 0.9616], ["O", 0.0741, 0.8343, 0.7608], ["Ta", 0.3416, 0.8508, 0.8969], ["O", 0.3847, 0.1809, 0.6532], ["Ti", 0.5396, 0.5666, 0.7669], ["Ti", 0.0255, 0.4035, 0.7531], ["Ta", 0.601, 0.5467, 0.8457], ["O", 0.0042, 0.5343, 0.6545], ["O", 0.5619, 0.5437, 0.806], ["Ti", 0.7869, 0.8783, 0.8762], ["O", 0.2759, 0.533, 0.8095], ["O", 0.8506, 0.5298, 0.6983], ["O", 0.3995, 0.4037, 0.7518], ["O", 0.1432, 0.8078, 0.9576], ["O", 0.6526, 0.8143, 0.6507], ["O", 0.4777, 0.5709, 0.8696], ["O", 0.2034, 0.5851, 0.7549], ["Ta", 0.5582, 0.0181, 0.8343], ["Ti", 0.5264, 0.177, 0.9393], ["N", 0.7315, 0.0048, 0.8629], ["Ti", 0.8143, 0.8162, 0.9409], ["Ti", 0.1284, 0.3563, 0.8037], ["N", 0.6501, 0.6708, 0.695], ["O", 0.5386, 0.3453, 0.7036], ["N", 0.7118, 0.0853, 0.8031]]}, "structure_after_r2scan": {"lattice_angstrom": [[9.567, 5.524, 0.0], [-9.567, 5.524, 0.0], [0.0, 0.0, 45.811]], "sites_fractional": [["Ga", 0.0021, 0.5064, 0.6127], ["Ga", 0.1662, 0.8375, 0.6121], ["Ga", 0.9971, 0.0028, 0.6137], ["Ga", 0.1687, 0.3429, 0.6131], ["Ga", 0.3341, 0.6707, 0.6122], ["Ga", 0.3382, 0.1709, 0.614], ["Ga", 0.4987, 0.5039, 0.6114], ["Ga", 0.6653, 0.8351, 0.6108], ["Ga", 0.5016, 0.0023, 0.6095], ["Ga", 0.6682, 0.3371, 0.6129], ["Ga", 0.8343, 0.6715, 0.6126], ["Ga", 0.8367, 0.175, 0.6117], ["N", 0.1665, 0.6715, 0.5983], ["N", 0.3321, 0.003, 0.5982], ["N", 0.1683, 0.1716, 0.6014], ["N", 0.3332, 0.5047, 0.5974], ["N", 0.5005, 0.8351, 0.5971], ["N", 0.5021, 0.3376, 0.5989], ["N", 0.6683, 0.6691, 0.5979], ["N", 0.8326, 0.0055, 0.5987], ["N", 0.6684, 0.1714, 0.5981], ["N", 0.8343, 0.5039, 0.599], ["N", 0.0019, 0.8396, 0.5985], ["N", 0.0028, 0.341, 0.5979], ["Ga", 0.1666, 0.6671, 0.5559], ["Ga", 0.3324, 0.0003, 0.5557], ["Ga", 0.1671, 0.1675, 0.5571], ["Ga", 0.333, 0.5006, 0.5555], ["Ga", 0.4998, 0.8329, 0.5551], ["Ga", 0.5004, 0.3338, 0.5561], ["Ga", 0.667, 0.6666, 0.5556], ["Ga", 0.8334, 0.0009, 0.5559], ["Ga", 0.6674, 0.1678, 0.5556], ["Ga", 0.8336, 0.5005, 0.5562], ["Ga", 0.0004, 0.8342, 0.556], ["Ga", 0.0009, 0.3349, 0.5557], ["N", 0.0, 0.5, 0.5418], ["N", 0.1667, 0.8333, 0.5418], ["N", 0.0, 0.0, 0.5418], ["N", 0.1667, 0.3333, 0.5418], ["N", 0.3333, 0.6667, 0.5418], ["N", 0.3333, 0.1667, 0.5418], ["N", 0.5, 0.5, 0.5418], ["N", 0.6667, 0.8333, 0.5418], ["N", 0.5, 0.0, 0.5418], ["N", 0.6667, 0.3333, 0.5418], ["N", 0.8333, 0.6667, 0.5418], ["N", 0.8333, 0.1667, 0.5418], ["Ga", 0.0, 0.5, 0.4991], ["Ga", 0.1667, 0.8333, 0.4991], ["Ga", 0.0, 0.0, 0.4991], ["Ga", 0.1667, 0.3333, 0.4991], ["Ga", 0.3333, 0.6667, 0.4991], ["Ga", 0.3333, 0.1667, 0.4991], ["Ga", 0.5, 0.5, 0.4991], ["Ga", 0.6667, 0.8333, 0.4991], ["Ga", 0.5, 0.0, 0.4991], ["Ga", 0.6667, 0.3333, 0.4991], ["Ga", 0.8333, 0.6667, 0.4991], ["Ga", 0.8333, 0.1667, 0.4991], ["N", 0.1667, 0.6667, 0.4851], ["N", 0.3333, 1.0, 0.4851], ["N", 0.1667, 0.1667, 0.4851], ["N", 0.3333, 0.5, 0.4851], ["N", 0.5, 0.8333, 0.4851], ["N", 0.5, 0.3333, 0.4851], ["N", 0.6667, 0.6667, 0.4851], ["N", 0.8333, 1.0, 0.4851], ["N", 0.6667, 0.1667, 0.4851], ["N", 0.8333, 0.5, 0.4851], ["N", 0.0, 0.8333, 0.4851], ["N", 1.0, 0.3333, 0.4851], ["Ga", 0.1667, 0.6667, 0.4424], ["Ga", 0.3333, 1.0, 0.4424], ["Ga", 0.1667, 0.1667, 0.4424], ["Ga", 0.3333, 0.5, 0.4424], ["Ga", 0.5, 0.8333, 0.4424], ["Ga", 0.5, 0.3333, 0.4424], ["Ga", 0.6667, 0.6667, 0.4424], ["Ga", 0.8333, 1.0, 0.4424], ["Ga", 0.6667, 0.1667, 0.4424], ["Ga", 0.8333, 0.5, 0.4424], ["Ga", 0.0, 0.8333, 0.4424], ["Ga", 1.0, 0.3333, 0.4424], ["N", 0.0, 0.5, 0.4284], ["N", 0.1667, 0.8333, 0.4284], ["N", 0.0, 0.0, 0.4284], ["N", 0.1667, 0.3333, 0.4284], ["N", 0.3333, 0.6667, 0.4284], ["N", 0.3333, 0.1667, 0.4284], ["N", 0.5, 0.5, 0.4284], ["N", 0.6667, 0.8333, 0.4284], ["N", 0.5, 0.0, 0.4284], ["N", 0.6667, 0.3333, 0.4284], ["N", 0.8333, 0.6667, 0.4284], ["N", 0.8333, 0.1667, 0.4284], ["Ga", 0.0, 0.5, 0.3857], ["Ga", 0.1667, 0.8333, 0.3857], ["Ga", 0.0, 0.0, 0.3857], ["Ga", 0.1667, 0.3333, 0.3857], ["Ga", 0.3333, 0.6667, 0.3857], ["Ga", 0.3333, 0.1667, 0.3857], ["Ga", 0.5, 0.5, 0.3857], ["Ga", 0.6667, 0.8333, 0.3857], ["Ga", 0.5, 0.0, 0.3857], ["Ga", 0.6667, 0.3333, 0.3857], ["Ga", 0.8333, 0.6667, 0.3857], ["Ga", 0.8333, 0.1667, 0.3857], ["N", 0.1667, 0.6667, 0.3717], ["N", 0.3333, 1.0, 0.3717], ["N", 0.1667, 0.1667, 0.3717], ["N", 0.3333, 0.5, 0.3717], ["N", 0.5, 0.8333, 0.3717], ["N", 0.5, 0.3333, 0.3717], ["N", 0.6667, 0.6667, 0.3717], ["N", 0.8333, 1.0, 0.3717], ["N", 0.6667, 0.1667, 0.3717], ["N", 0.8333, 0.5, 0.3717], ["N", 0.0, 0.8333, 0.3717], ["N", 1.0, 0.3333, 0.3717], ["H", 0.3333, 1.0, 0.3495], ["H", 0.1667, 0.1667, 0.3495], ["H", 0.3333, 0.5, 0.3495], ["H", 0.5, 0.8333, 0.3495], ["H", 0.6667, 0.6667, 0.3495], ["H", 0.6667, 0.1667, 0.3495], ["H", 0.8333, 0.5, 0.3495], ["H", 0.0, 0.8333, 0.3495], ["H", 1.0, 0.3333, 0.3495], ["Ga", 0.0022, 0.498, 0.9986], ["Ga", 0.1622, 0.8263, 0.9984], ["Ga", 0.9966, 0.9946, 0.0017], ["Ga", 0.1645, 0.3281, 0.9992], ["Ga", 0.3315, 0.6609, 0.002], ["Ga", 0.3364, 0.1628, 0.0003], ["Ga", 0.4971, 0.4932, 0.9999], ["Ga", 0.6652, 0.8274, 0.0009], ["Ga", 0.5007, 0.9981, 0.0004], ["Ga", 0.6688, 0.3312, 0.0009], ["Ga", 0.8324, 0.6618, 0.9996], ["Ga", 0.8338, 0.1643, 0.0001], ["N", 0.1657, 0.6644, 0.0141], ["N", 0.3297, 0.9931, 0.0131], ["N", 0.1677, 0.162, 0.0135], ["N", 0.3314, 0.4933, 0.0146], ["N", 0.4988, 0.8303, 0.0136], ["N", 0.5009, 0.3292, 0.0146], ["N", 0.664, 0.6588, 0.0141], ["N", 0.8302, 0.9973, 0.0147], ["N", 0.6677, 0.1626, 0.0146], ["N", 0.8364, 0.4985, 0.0139], ["N", 0.9994, 0.8295, 0.014], ["N", 0.0004, 0.3308, 0.014], ["Ga", 0.1657, 0.6663, 0.0565], ["Ga", 0.3322, 0.9987, 0.0562], ["Ga", 0.1672, 0.1667, 0.0564], ["Ga", 0.333, 0.4985, 0.0568], ["Ga", 0.5001, 0.8333, 0.0566], ["Ga", 0.5004, 0.3332, 0.0568], ["Ga", 0.6664, 0.6651, 0.0565], ["Ga", 0.8327, 0.0003, 0.0569], ["Ga", 0.6673, 0.1663, 0.0568], ["Ga", 0.8343, 0.5002, 0.0564], ["Ga", 0.0002, 0.8325, 0.0565], ["Ga", 0.0003, 0.3335, 0.0564], ["N", 0.0, 0.5, 0.0707], ["N", 0.1667, 0.8333, 0.0707], ["N", 0.0, 0.0, 0.0707], ["N", 0.1667, 0.3333, 0.0707], ["N", 0.3333, 0.6667, 0.0707], ["N", 0.3333, 0.1667, 0.0707], ["N", 0.5, 0.5, 0.0707], ["N", 0.6667, 0.8333, 0.0707], ["N", 0.5, 0.0, 0.0707], ["N", 0.6667, 0.3333, 0.0707], ["N", 0.8333, 0.6667, 0.0707], ["N", 0.8333, 0.1667, 0.0707], ["Ga", 0.0, 0.5, 0.1134], ["Ga", 0.1667, 0.8333, 0.1134], ["Ga", 0.0, 0.0, 0.1134], ["Ga", 0.1667, 0.3333, 0.1134], ["Ga", 0.3333, 0.6667, 0.1134], ["Ga", 0.3333, 0.1667, 0.1134], ["Ga", 0.5, 0.5, 0.1134], ["Ga", 0.6667, 0.8333, 0.1134], ["Ga", 0.5, 0.0, 0.1134], ["Ga", 0.6667, 0.3333, 0.1134], ["Ga", 0.8333, 0.6667, 0.1134], ["Ga", 0.8333, 0.1667, 0.1134], ["N", 0.1667, 0.6667, 0.1274], ["N", 0.3333, 1.0, 0.1274], ["N", 0.1667, 0.1667, 0.1274], ["N", 0.3333, 0.5, 0.1274], ["N", 0.5, 0.8333, 0.1274], ["N", 0.5, 0.3333, 0.1274], ["N", 0.6667, 0.6667, 0.1274], ["N", 0.8333, 1.0, 0.1274], ["N", 0.6667, 0.1667, 0.1274], ["N", 0.8333, 0.5, 0.1274], ["N", 0.0, 0.8333, 0.1274], ["N", 1.0, 0.3333, 0.1274], ["Ga", 0.1667, 0.6667, 0.1701], ["Ga", 0.3333, 1.0, 0.1701], ["Ga", 0.1667, 0.1667, 0.1701], ["Ga", 0.3333, 0.5, 0.1701], ["Ga", 0.5, 0.8333, 0.1701], ["Ga", 0.5, 0.3333, 0.1701], ["Ga", 0.6667, 0.6667, 0.1701], ["Ga", 0.8333, 1.0, 0.1701], ["Ga", 0.6667, 0.1667, 0.1701], ["Ga", 0.8333, 0.5, 0.1701], ["Ga", 0.0, 0.8333, 0.1701], ["Ga", 1.0, 0.3333, 0.1701], ["N", 0.0, 0.5, 0.1841], ["N", 0.1667, 0.8333, 0.1841], ["N", 0.0, 0.0, 0.1841], ["N", 0.1667, 0.3333, 0.1841], ["N", 0.3333, 0.6667, 0.1841], ["N", 0.3333, 0.1667, 0.1841], ["N", 0.5, 0.5, 0.1841], ["N", 0.6667, 0.8333, 0.1841], ["N", 0.5, 0.0, 0.1841], ["N", 0.6667, 0.3333, 0.1841], ["N", 0.8333, 0.6667, 0.1841], ["N", 0.8333, 0.1667, 0.1841], ["Ga", 0.0, 0.5, 0.2268], ["Ga", 0.1667, 0.8333, 0.2268], ["Ga", 0.0, 0.0, 0.2268], ["Ga", 0.1667, 0.3333, 0.2268], ["Ga", 0.3333, 0.6667, 0.2268], ["Ga", 0.3333, 0.1667, 0.2268], ["Ga", 0.5, 0.5, 0.2268], ["Ga", 0.6667, 0.8333, 0.2268], ["Ga", 0.5, 0.0, 0.2268], ["Ga", 0.6667, 0.3333, 0.2268], ["Ga", 0.8333, 0.6667, 0.2268], ["Ga", 0.8333, 0.1667, 0.2268], ["N", 0.1667, 0.6667, 0.2407], ["N", 0.3333, 1.0, 0.2407], ["N", 0.1667, 0.1667, 0.2407], ["N", 0.3333, 0.5, 0.2407], ["N", 0.5, 0.8333, 0.2407], ["N", 0.5, 0.3333, 0.2407], ["N", 0.6667, 0.6667, 0.2407], ["N", 0.8333, 1.0, 0.2407], ["N", 0.6667, 0.1667, 0.2407], ["N", 0.8333, 0.5, 0.2407], ["N", 0.0, 0.8333, 0.2407], ["N", 1.0, 0.3333, 0.2407], ["H", 0.3333, 1.0, 0.263], ["H", 0.1667, 0.1667, 0.263], ["H", 0.3333, 0.5, 0.263], ["H", 0.5, 0.8333, 0.263], ["H", 0.6667, 0.6667, 0.263], ["H", 0.6667, 0.1667, 0.263], ["H", 0.8333, 0.5, 0.263], ["H", 0.0, 0.8333, 0.263], ["H", 1.0, 0.3333, 0.263], ["O", 0.9746, 0.2337, 0.9041], ["O", 0.7307, 0.7189, 0.8473], ["O", 0.9493, 0.9784, 0.6527], ["Ti", 0.3238, 0.7053, 0.732], ["Ta", 0.9055, 0.1556, 0.8666], ["Ti", 0.7702, 0.3583, 0.8803], ["O", 0.4744, 0.5146, 0.6506], ["O", 0.6336, 0.2963, 0.7937], ["Ti", 0.5141, 0.1982, 0.6779], ["O", 0.4896, 0.9929, 0.6493], ["N", 0.6894, 0.5661, 0.7484], ["O", 0.3416, 0.8311, 0.7595], ["Ta", 0.2318, 0.2101, 0.7623], ["Ta", 0.6486, 0.9, 0.7787], ["N", 0.9741, 0.9886, 0.8643], ["O", 0.4785, 0.8222, 0.7001], ["N", 0.3286, 0.0966, 0.7682], ["Ti", 0.9528, 0.8679, 0.747], ["O", 0.3147, 0.4628, 0.9146], ["N", 0.0103, 0.4917, 0.9566], ["O", 0.8655, 0.2989, 0.857], ["O", 0.2387, 0.0769, 0.866], ["O", 0.7694, 0.9756, 0.6993], ["N", 0.8588, 0.6972, 0.6535], ["Ti", 0.9817, 0.6939, 0.6764], ["O", 0.2038, 0.7117, 0.7024], ["O", 0.4217, 0.0331, 0.9056], ["Ta", 0.3194, 0.3102, 0.937], ["Ta", 0.8531, 0.3446, 0.6778], ["Ta", 0.3416, 0.8537, 0.6734], ["O", 0.8202, 0.2745, 0.7493], ["O", 0.1679, 0.3912, 0.6518], ["O", 0.2119, 0.746, 0.8078], ["Ti", 0.0353, 0.6891, 0.9285], ["N", 0.1538, 0.3039, 0.9572], ["O", 0.8578, 0.1846, 0.9586], ["Ti", 0.984, 0.1353, 0.9382], ["Ti", 0.3128, 0.6845, 0.7931], ["Ti", 0.1806, 0.5158, 0.6769], ["N", 0.3343, 0.6887, 0.6533], ["O", 0.5027, 0.024, 0.9605], ["O", 0.9591, 0.9833, 0.9621], ["Ti", 0.2371, 0.9117, 0.7848], ["O", 0.6897, 0.229, 0.9109], ["Ta", 0.8086, 0.8505, 0.6777], ["N", 0.412, 0.0282, 0.8143], ["O", 0.4439, 0.285, 0.9057], ["O", 0.3277, 0.5517, 0.7014], ["O", 0.8439, 0.6767, 0.9595], ["O", 0.1821, 0.6473, 0.9129], ["N", 0.974, 0.3818, 0.7934], ["O", 0.3649, 0.1771, 0.9591], ["O", 0.8639, 0.2282, 0.6507], ["Ti", 0.6242, 0.0071, 0.7084], ["O", 0.1517, 0.128, 0.9188], ["O", 0.7051, 0.4637, 0.8631], ["O", 0.4937, 0.7024, 0.7605], ["Ti", 0.482, 0.6243, 0.9037], ["O", 0.6952, 0.1968, 0.6973], ["N", 0.239, 0.2283, 0.8037], ["O", 0.7988, 0.8729, 0.7704], ["O", 0.0727, 0.0458, 0.7423], ["O", 0.8683, 0.9663, 0.9134], ["Ti", 0.179, 0.5108, 0.9395], ["O", 0.5012, 0.8193, 0.8097], ["Ti", 0.7783, 0.2597, 0.7872], ["Ti", 0.1295, 0.0792, 0.8337], ["Ti", 0.4877, 0.6455, 0.6743], ["Ta", 0.6826, 0.5261, 0.7092], ["O", 0.4537, 0.7669, 0.9083], ["O", 0.6721, 0.7096, 0.9072], ["O", 0.4587, 0.3038, 0.8416], ["O", 0.4351, 0.0236, 0.6996], ["O", 0.0133, 0.3968, 0.7025], ["Ti", 0.0744, 0.9643, 0.8961], ["Ti", 0.8293, 0.336, 0.9405], ["O", 0.6252, 0.9913, 0.7467], ["O", 0.3964, 0.8592, 0.8593], ["O", 0.3093, 0.6244, 0.9626], ["O", 0.1194, 0.9467, 0.8119], ["Ti", 0.4453, 0.1993, 0.8011], ["O", 0.1679, 0.8293, 0.6545], ["N", 0.1019, 0.2874, 0.7624], ["O", 0.0351, 0.2058, 0.8347], ["O", 0.5837, 0.1611, 0.859], ["O", 0.9439, 0.7893, 0.9124], ["O", 0.1578, 0.839, 0.896], ["O", 0.6811, 0.3304, 0.6535], ["O", 0.8874, 0.4808, 0.9079], ["Ti", 0.4303, 0.1867, 0.8723], ["O", 0.9306, 0.8056, 0.7055], ["O", 0.4574, 0.4507, 0.9604], ["N", 0.6783, 0.3177, 0.9602], ["O", 0.6702, 0.8048, 0.9617], ["O", 0.0642, 0.8152, 0.7617], ["Ta", 0.3343, 0.8418, 0.8966], ["O", 0.3816, 0.1747, 0.6531], ["Ti", 0.5322, 0.5496, 0.7655], ["Ti", 0.0169, 0.3856, 0.7524], ["Ta", 0.5947, 0.5291, 0.8441], ["O", 0.0022, 0.5275, 0.6546], ["O", 0.5593, 0.53, 0.8042], ["Ti", 0.7809, 0.8608, 0.8751], ["O", 0.2678, 0.5154, 0.8095], ["O", 0.8507, 0.5196, 0.6984], ["O", 0.3919, 0.3853, 0.7516], ["O", 0.1358, 0.7971, 0.9578], ["O", 0.6514, 0.8098, 0.651], ["O", 0.4681, 0.5557, 0.8666], ["O", 0.1964, 0.5689, 0.7549], ["Ta", 0.5527, 0.0044, 0.8342], ["Ti", 0.5202, 0.1638, 0.9394], ["N", 0.7237, 0.9864, 0.8633], ["Ti", 0.8055, 0.8042, 0.9407], ["Ti", 0.1217, 0.3405, 0.8038], ["N", 0.6449, 0.6704, 0.6961], ["O", 0.5372, 0.3414, 0.7022], ["N", 0.7067, 0.0683, 0.8033]]}, "definitions": "The barrier for holes is the channel's valence edge less the insulator's, and that for electrons is the insulator's conduction edge less the channel's. By our own rule, the glass's valence edge passes over one filled level for every 20 anions, which in oxides usually puts it 0.2 to 0.7 eV under the highest, and with nitrogen can put it further. Its conduction edge passes over up to as many empty levels that are spread over fewer than ten atoms.", "run_times": ["r²SCAN and HSE06 on the channel's crystal (4 atoms): 11 s on 16 vCPUs (Intel Xeon).", "melt, quench and vibrations of the glass with PET-MAD, 6 runs (109 atoms): 1,966 to 2,389 s each on 4 vCPUs (AMD EPYC).", "r²SCAN relaxation of the glass in the DFT code, 6 runs (109 atoms): 270 to 823 s each on 16 vCPUs (AMD EPYC).", "levels of the glass in the DFT code, once with HSE06 and twice with dielectric-dependent PBE0, 6 runs (109 atoms): 324 to 640 s each on 16 vCPUs (AMD EPYC, Intel Xeon).", "melt and quench of the insulator on the channel with PET-MAD, 10 runs (286 atoms): 1,251 to 1,834 s each on 16 vCPUs (AMD EPYC).", "r²SCAN relaxation of the stack in the DFT code, 10 runs (376 atoms): 429 to 1,121 s each on 16 vCPUs (AMD EPYC)."]}